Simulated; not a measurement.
{"formula": "Rb2HgI2F2", "space_group": "I4/mmm", "property": "refractive index and optical absorption", "method": {"name": "r²SCAN+rVV10 by independent particles, moved to HSE06's gap, without excitons, local fields, phonons or spin–orbit coupling", "program": "dft", "known_error": "In our tests on 54 crystals with direct gaps over 1.2 eV, it missed the refractive index measured below the gap by 3% on average, while Abbe numbers were about a quarter too high, and absorption near the edge was often only half the measured."}, "notes": ["If p, d or f levels of Hg and I form a band edge, spin–orbit coupling mixes them, which can brighten a weak or forbidden transition, though not one that parity forbids, and can shrink the spread between polarisations.", "The onsets share the error of HSE06's gap. In our tests on 150 semiconductors to which it gave 1 to 4 eV, HSE06 missed the measured gap by 0.3 eV on average, and was up to about 1 eV too narrow in ionic ones.", "The remaining notes are on the crystal's structure and ground state.", "The gap of a halide in r²SCAN+rVV10 is typically 25 to 35% too narrow, by our tests.", "With spin–orbit coupling a gap in r²SCAN+rVV10 is usually too narrow, so it needn't be nearer the real one than the gap without."], "caution": "Some of these results are doubtful; see the notes after them.", "structure": {"cell": {"a": 4.913, "c": 16.689}, "sites": [["Rb", "4e", 0, 0, 0.3978], ["Hg", "2a", 0, 0, 0], ["I", "4e", 0, 0, 0.1665], ["F", "4c", 0, 0.5, 0]], "relaxed_in": "r²SCAN+rVV10", "starting_structure": "a calculated one from the Alexandria database"}, "values": {"refractive_index_at_long_wavelengths": 1.88, "electronic_permittivity": 3.54, "refractive_index_at_589_nm": 1.95, "refractive_index_at_589_nm_by_polarisation": {"across c": 1.83, "along c": 2.16}, "birefringence_at_long_wavelengths": 0.274, "birefringence_at_589_nm": 0.333, "abbe_number": 17, "onset_of_direct_absorption_at_1_per_μm_eV": 3.31, "onset_above_band_gap_eV": 0.23, "onset_of_direct_absorption_at_10_per_μm_eV": 4.04, "direct_absorption_at_589_nm_per_μm": 0, "efficiency_of_an_ideal_solar_cell_0.5_μm_thick_by_direct_absorption_percent": 1.9}, "ground_state": {"method": "r²SCAN+rVV10", "program": "dft", "energy_above_hull_meV_per_atom": 0, "magnetic_order": "none"}, "notes_on_the_results": {"notes": ["Every transition is moved up by 0.70 eV, which makes the least direct gap 3.22 eV, as in HSE06. The band gap in HSE06 is 3.08 eV, and without phonons nothing is absorbed between the two.", "The transition across r²SCAN+rVV10's least direct gap, at Γ, is weak: its Kane energy 2|p|²/m is 0.87 eV, as a mean over polarisations (1.3 across c and 0.00 along c). That is summed over the 2 transitions within about 0.03 eV of the lowest. The first transition at that point whose mean Kane energy is 1 eV or more lies 0.67 eV higher.", "Some polarisation reaches 1 per μm at 3.26 eV, and at 3.63 eV all of them do, a spread of 0.38 eV. By axis, it is first reached at 3.26 eV across c and 3.63 eV along c.", "Up to 10 eV, the mean ε₂, smoothed by 0.1 eV, has 5 peaks, of which the lowest in energy and the most prominent are 2.8 at 4.3 eV, 2.4 at 5.7 eV, 5.3 at 7.9 eV and 3.7 at 9.7 eV.", "Sunlight (AM1.5G) offers 1.4 mA/cm² above the band gap of 3.08 eV, of which a film 500 nm thick on a mirror, with no reflection at its front, absorbs 0.8 by direct transitions. With only the radiative loss of a perfect absorber with that gap, a film's efficiency would be 1.9%.", "Spin–orbit coupling, which is left out, narrows the least direct gap by 0.32 eV, and may move the onsets by as much. A solar cell's efficiency could be far from this one."]}, "run_times": {"this_property": ["HSE06 single point with band energies (7 atoms, 75 k-points, bands at 5 k-points): 25 s on 16 vCPUs (Intel Xeon).", "r²SCAN+rVV10 single point with independent-particle optics (7 atoms, 100 k-points, 50-point k-mesh for the optics, 80 bands, k·p interpolation between the k-points): 31 s on 4 vCPUs (Intel Xeon).", "r²SCAN+rVV10 single point with independent-particle optics (7 atoms, 100 k-points, 1 k-point for the optics, 16 empty bands): 19 s on 4 vCPUs (Intel Xeon).", "Together these used 10 vCPU-minutes."]}}